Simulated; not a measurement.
{"formula": "CoRhIr", "space_group": "Imm2", "property": "electric field gradients and quadrupole couplings", "method": {"name": "r²SCAN", "program": "dft", "known_error": "These runs use the DFT code's usual PAW data, as the ground state did."}, "notes": ["The gradients are for atoms at rest. Vzz is the tensor's principal value of largest size. A coupling is the size of eQVzz/h, for the isotope's tabulated quadrupole moment Q (Stone, IAEA, INDC(NDS)-0833, 2021).", "Spin–orbit coupling is left out, which can move the gradients at and beside Ir. In our tests it moved some heavy elements' by next to nothing, and Bi's in Bi₂Se₃ by over half.", "The gradients are those of the magnetic state, whose order, uneven filling of the orbitals or slight distortion can give a site a gradient or an asymmetry that the structure's symmetry forbids. Where it makes a site's atoms differ, the largest is given. An NQR line leaves out the hyperfine field of that order, which would split it.", "The remaining notes are on the crystal's structure and ground state.", "r²SCAN puts the magnetic metals Cr, Fe and Co too low in energy beside many of their compounds, so one that has been made can seem unstable, most of all where that element is among its competing phases.", "r²SCAN can give a metal moments that are too large, or that the real one lacks, and can choose the wrong order."], "caution": "Some of these results are doubtful; see the notes after them.", "structure": {"cell": {"a": 2.663, "b": 3.715, "c": 7.914}, "sites": [["Co", "2a", 0, 0, 0], ["Rh", "2a", 0, 0, 0.3325], ["Ir", "2a", 0, 0, 0.6613]], "relaxed_in": "r²SCAN", "starting_structure": "a calculated one from the Alexandria database"}, "values": {"sites": {"Co": {"Vzz_1e21_V_per_m2": -1.56, "asymmetry": 0.63, "isotope": "59Co", "quadrupole_coupling_size_MHz": 15.9, "highest_NQR_line_MHz": 3.26}, "Rh": {"Vzz_1e21_V_per_m2": -0.75, "asymmetry": 0.55}, "Ir": {"Vzz_1e21_V_per_m2": -4.34, "asymmetry": 0.81, "Vzz_axis": "along a (towards a neighbouring Ir)", "isotope": "191Ir", "quadrupole_coupling_size_MHz": 85.6, "highest_NQR_line_MHz": 47.2}}}, "ground_state": {"method": "r²SCAN", "program": "dft", "energy_above_hull_meV_per_atom": 86, "magnetic_order": "ferromagnetic", "kind_of_order_is_decided_in_this_method": false}, "notes_on_the_results": {"notes": ["By Löwdin's projections in the DFT code, Ir's d orbitals hold 7.92 electrons, and dxy + dx²−y² − (dxz + dyz)/2 − dz² is +0.06, with z along the axis of Vzz. These counts move charge from anions to cations, so they compare only between sites with like neighbours, and to about 0.03 electron. A positive imbalance makes Vzz more positive, but uneven p orbitals, which aren't counted, often outweigh it.", "The gradient at Ir is less sure than the known error says.", "At Co and Rh, a coarser mesh of k-points may change the gradient by up to a quarter, or by 0.04 × 10²¹ V/m² where it is small.", "Where the asymmetry is near 1, Vzz's sign and axis say little.", "The remaining notes are on the crystal's structure and ground state.", "The magnetic order is undecided, since the lowest states are too close to rank with confidence."]}, "run_times": {"this_property": ["r²SCAN single point with electric field gradients (3 atoms, 24,696 k-points, spin-polarised): 99 s on 16 vCPUs (Intel Xeon).", "r²SCAN single point with electric field gradients on a coarser k-mesh as a check (3 atoms, 10,368 k-points, spin-polarised): 8.3 min on 4 vCPUs (Intel Xeon).", "r²SCAN single point (3 atoms, 5,184 k-points, spin-polarised): 5.7 min on 4 vCPUs (Intel Xeon).", "Together these used 82 vCPU-minutes."]}}